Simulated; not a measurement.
{"formula": "TiNbPd6", "space_group": "P4/mmm", "property": "electric field gradients and quadrupole couplings", "method": {"name": "r²SCAN", "program": "our DFT code", "known_error": "In our tests on 74 crystals, none a known magnet or with a U, 83 quadrupole couplings lay typically 10% from the measured ones, but small ones can be far off, and in four salts with nearly degenerate d orbitals Fe's Mössbauer splittings were mostly 1.6 to 3 times too large."}, "notes": ["The gradients are for atoms at rest. Vzz is the tensor's principal value of largest size. A coupling is the size of eQVzz/h, for the isotope's tabulated quadrupole moment Q (Stone, IAEA, INDC(NDS)-0833, 2021). A site's number counts its element's sites in the structure's order.", "The gradients are those of the magnetic state, whose order, uneven filling of the orbitals or slight distortion can give a site a gradient or an asymmetry that the structure's symmetry forbids. Where it makes a site's atoms differ, the largest is given. An NQR line leaves out the hyperfine field of that order, which would split it.", "The remaining notes are on the crystal's structure and ground state.", "r²SCAN can give a metal moments that are too large, or that the real one lacks, and can choose the wrong order."], "caution": "Some of these results are doubtful; see the notes after them.", "values": {"sites": {"Ti": {"Vzz_1e21_V_per_m2": -1.23, "asymmetry": 0.0, "isotope": "49Ti", "quadrupole_coupling_size_MHz": 7.35, "highest_NQR_line_MHz": 1.57}, "Nb": {"Vzz_1e21_V_per_m2": 0.75, "asymmetry": 0.0, "Vzz_axis": "along c", "isotope": "93Nb", "quadrupole_coupling_size_MHz": 5.82, "highest_NQR_line_MHz": 0.97}, "Pd1": {"Vzz_1e21_V_per_m2": -8.45, "asymmetry": 0.0, "isotope": "105Pd", "quadrupole_coupling_size_MHz": 135, "highest_NQR_line_MHz": 40.4}, "Pd2": {"Vzz_1e21_V_per_m2": -7.25, "asymmetry": 0.0, "isotope": "105Pd", "quadrupole_coupling_size_MHz": 116, "highest_NQR_line_MHz": 34.7}, "Pd3": {"Vzz_1e21_V_per_m2": -7.78, "asymmetry": 0.01, "isotope": "105Pd", "quadrupole_coupling_size_MHz": 124, "highest_NQR_line_MHz": 37.2}}}, "structure": {"cell": {"a": 3.925, "c": 7.835}, "sites": [["Ti", "1a", 0, 0, 0], ["Nb", "1b", 0, 0, 0.5], ["Pd", "1c", 0.5, 0.5, 0], ["Pd", "1d", 0.5, 0.5, 0.5], ["Pd", "4i", 0, 0.5, 0.2487]], "relaxed_in": "r²SCAN", "starting_structure": "a calculated one from the Alexandria database"}, "ground_state": {"method": "r²SCAN", "program": "our DFT code", "energy_above_hull_meV_per_atom": 74, "magnetic_order": "antiferromagnetic"}, "notes_on_the_results": {"notes": ["At Nb, a coarser mesh of k-points changes the gradient by 10%.", "By Löwdin's projections, Nb's d orbitals hold 4.08 electrons, and dxy + dx²−y² − (dxz + dyz)/2 − dz² is +0.04, with z along the axis of Vzz. These counts move charge from anions to cations, so they compare only between sites with like neighbours, and to about 0.03 electron. A positive imbalance makes Vzz more positive, but uneven p orbitals, which aren't counted, often outweigh it.", "The gradient at Pd1, Pd2 and Pd3 is what is left of large parts that cancel. In our repeats of gradients over 0.3 × 10²¹ V/m² that passed our other checks, our DFT code's and VASP's sizes differed by over a quarter at 3 of 36 sites of Pd and 12 of 55 of Pt.", "At Ti, Pd1, Pd2 and Pd3, a coarser mesh of k-points may change the gradient by up to a quarter, or by 0.04 × 10²¹ V/m² where it is small."]}, "run_times": {"this_property": ["Our DFT code, r²SCAN single point with electric field gradients, 2 runs (16 atoms, spin-polarised): 89 s (392 k-points) and 2.7 min (768 k-points) on 16 vCPUs (Intel Xeon).", "Our DFT code, r²SCAN single point (16 atoms, 392 k-points, spin-polarised): 2.0 min on 16 vCPUs (Intel Xeon).", "Together these used 98 vCPU-minutes."]}}